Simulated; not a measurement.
{"formula": "Ge3P4", "space_group": "P-43m", "property": "refractive index and optical absorption", "method": {"name": "r²SCAN by independent particles, moved to HSE06's gap, without excitons, local fields, phonons or spin–orbit coupling", "program": "dft", "known_error": "In our tests on 54 crystals with direct gaps over 1.2 eV, it missed the refractive index measured below the gap by 3% on average, while Abbe numbers were about a quarter too high, and absorption near the edge was often only half the measured."}, "caution": "Some of these results are doubtful; see the notes after them.", "structure": {"cell": {"a": 5.226}, "sites": [["Ge", "3c", 0, 0.5, 0.5], ["P", "4e", 0.2228, 0.2228, 0.2228]], "relaxed_in": "r²SCAN", "starting_structure": "a calculated one from the Alexandria database"}, "values": {"refractive_index_at_long_wavelengths": 3.65, "electronic_permittivity": 13.3, "refractive_index_at_589_nm": 4.28, "abbe_number": null, "onset_of_direct_absorption_at_1_per_μm_eV": 1.18, "onset_above_band_gap_eV": 0.41, "onset_of_direct_absorption_at_10_per_μm_eV": 1.99, "direct_absorption_at_589_nm_per_μm": 12, "efficiency_of_an_ideal_solar_cell_0.5_μm_thick_by_direct_absorption_percent": 19.2}, "ground_state": {"method": "r²SCAN", "program": "dft", "energy_above_hull_meV_per_atom": 45, "magnetic_order": "none"}, "notes_on_the_results": {"notes": ["Every transition is moved up by 0.37 eV, which makes the least direct gap 0.82 eV, as in HSE06. The band gap in HSE06 is 0.77 eV, and without phonons nothing is absorbed between the two.", "The transition across r²SCAN's least direct gap, at Γ, is weak: its Kane energy 2|p|²/m is 0.03 eV, as a mean over polarisations. Several states lie at each end, and the Kane energy is summed over those at one end. The first transition at that point whose mean Kane energy is 1 eV or more lies 1.30 eV higher.", "Direct absorption that is under 1 per μm, but can still matter in a thick piece, begins at the least direct gap of 0.82 eV.", "Up to 8 eV, the mean ε₂, smoothed, has a peak of 25 at 4.5 eV.", "Light of 589 nm lies above the direct gap, so the index there is the real part of a complex one, which we haven't tested and which can change fast with the wavelength. The index rises by 0.2106 from 656 to 486 nm, for an Abbe number of 15.6, which doesn't count, since the crystal absorbs at or near those wavelengths.", "Sunlight (AM1.5G) offers 56.1 mA/cm² above the band gap of 0.77 eV, of which a film 500 nm thick on a mirror, with no reflection at its front, absorbs 42.8. With only the radiative loss of a perfect absorber with that gap, a film's efficiency would be 19.2%.", "The onsets share the error of HSE06's gap. In our tests on 27 semiconductors to which it gave under 1 eV, HSE06 missed the measured gap by 0.2 eV on average.", "The remaining notes are on the crystal's structure and ground state.", "In r²SCAN, a gap as narrow as this crystal's is often half the real one, or less."]}, "run_times": {"this_property": ["HSE06 single point with band energies (7 atoms, 5×5×5 k-mesh, bands at 2 k-points): 35 s on 16 vCPUs (Intel Xeon).", "r²SCAN single point with independent-particle optics, 2 runs (7 atoms, 256 k-points): 8 s (1 k-point for the optics, 10 empty bands) and 66 s (28 empty bands) on 4 vCPUs (AMD EPYC).", "Together these used 14 vCPU-minutes."]}}